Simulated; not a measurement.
{"formula": "W2MoTe2Se4", "space_group": "P-6m2", "property": "effective masses", "method": {"name": "r²SCAN+rVV10 without spin–orbit coupling or phonons, as the bare bands' conductivity masses, averaged over each edge's carriers at 300 K", "program": "The DFT code and BoltzTraP2 26.3.1", "known_error": "In our tests against HSE06 with spin–orbit coupling, r²SCAN's mean masses were 8% off for the electrons of 12 semiconductors and 13% off for the holes of nine, which were mostly too light."}, "notes": ["A carrier's mass is the harmonic mean over directions.", "The distance to the next band is the least at one k-point, among the states within 0.1 eV of the edge.", "Spin–orbit coupling on its heavy atoms can change the masses markedly.", "Values are capped at 50 mₑ. A heavier mass is only rough, and the interpolation's noise can make it far too light.", "The remaining notes are on the crystal's structure and ground state.", "Without spin–orbit coupling, a narrow gap in r²SCAN+rVV10 of a compound of Sb, Te, Hg or Tl can be too wide as well as too narrow."], "caution": "Some of these results are doubtful; see the notes after them.", "values": {"electron_mass_mₑ": 0.5, "electron_masses_by_direction_mₑ": {"in the ab plane": 0.34, "along c": 6.6}, "electron_density_of_states_mass_mₑ": 2.1, "effective_density_of_conduction_states_at_300_K_per_cm3": 7.8e+19, "conduction_bottom_at": "K", "distance_to_the_next_conduction_band_eV": 0.0, "hole_mass_mₑ": 1.1, "hole_masses_by_direction_mₑ": {"in the ab plane": 0.71, "along c": "over 50"}, "hole_density_of_states_mass_mₑ": 3.0, "effective_density_of_valence_states_at_300_K_per_cm3": 1.3e+20, "valence_top_at": "L", "distance_to_the_next_valence_band_eV": 0.49}, "structure": {"cell": {"a": 3.372, "c": 20.915}, "sites": [["W", "2g", 0, 0, 0.3295], ["Mo", "1c", "1/3", "2/3", 0], ["Te", "2g", 0, 0, 0.089], ["Se", "2h", "1/3", "2/3", 0.251], ["Se", "2h", "1/3", "2/3", 0.4079]], "relaxed_in": "r²SCAN+rVV10", "starting_structure": "a calculated one from the Alexandria database"}, "ground_state": {"method": "r²SCAN+rVV10", "program": "dft", "energy_above_hull_meV_per_atom": 40, "magnetic_order": "none"}, "notes_on_the_results": {"notes": ["Two bands meet at the conduction bottom.", "Holes, whose edge lies at L: 0.71 mₑ in the ab plane and over 11000 along c, with a harmonic mean of 1.06. Their density-of-states mass, with all bands and valleys, is 3.03 mₑ. At the edge's own wavevector, the next band lies 1.03 eV lower. Among the states within 0.1 eV of the edge, that vertical distance falls to about 0.49 eV.", "With spin–orbit coupling the conduction bottom is at H, so the electrons' masses may differ from these.", "With spin–orbit coupling the valence top is at H, so the holes' masses may differ from these."]}, "run_times": {"this_property": ["r²SCAN+rVV10 single point with band energies, 3 runs (9 atoms, 162 k-points): from 16 s (bands at 2 k-points) to 25 s (bands at 35 k-points) on 4 vCPUs (AMD EPYC), summing to 66 s.", "r²SCAN+rVV10 single point with band energies, 4 runs (9 atoms, 162 k-points): from 19 s (bands at 206 k-points) to 26 s (bands at 320 k-points) on 16 vCPUs (AMD EPYC), summing to 92 s.", "BoltzTraP2, band interpolation and Boltzmann transport (9 atoms, 4 bands, 394 irreducible k-points): 15 s on 4 vCPUs (Intel Xeon).", "Together these used 30 vCPU-minutes."]}}